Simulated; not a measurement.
{"material": "GaN with La on 8.33% of the cation sites, as a (0001) film at -1% biaxial strain", "series": ["GaN with 4 X on cation sites, in a cell of 48 formula units, as a film at -1% strain: the element X changes", "Wurtzites with 4 La on cation sites, in a cell of 48 formula units, as a film at -1% strain: the host changes", "GaN with 4 La on cation sites, in a cell of 48 formula units, as a film: the strain changes", "GaN with n La on cation sites, in a cell of 48 formula units, as a film at -1% strain: the number n changes"], "method": "Plane-wave PAW DFT in our DFT code, with static nuclei, in a neutral periodic cell of 48 formula units, Ga44La4N48. Structures were searched with the learned potential PET-MAD, which also proposed the steps, and relaxed on r²SCAN+rVV10's forces at the k-point (¼, ¼, ¼). Values in r²SCAN, PBEsol and LDA are each relaxed again in that functional, on its own lattice, and HSE06's are single points on the r²SCAN+rVV10 structures. Energies, gaps and charges are taken on four k-points that include Γ, after a search for lower electronic states, which also tries spin in the main method, and in the others if the gap is narrow. A gap is between the last filled and the first empty level there, a defect's included. The smooth cutoff is centred at 570 eV, or 510 eV in HSE06. The film is a bulk cell with no surfaces, whose plane is held at this strain from the same composition's stress-free wurtzite phase (positive is tensile). Its height is free. The cations are in one fixed quasi-random arrangement. Coordinations are Hoppe's effective ones, with their weighted bond lengths. The dopants' and vacancies' sites aren't searched again in the reversed state, so it can differ in energy. Uniform reversal is a climbing elastic band on which the columns of atoms along c are held in step. The atoms are otherwise free. A barrier is its top over the starting state. That top wasn't tested for a second unstable direction, so a lower way may lie beside it. The polarisation is half the charge that a reversal moves along c, by Berry phases. Those phases, and the images' and the reversed state's energies, are at (¼, ¼, ¼). The steepest slope is the field along c at which the band's own path would run downhill throughout. Nothing is relaxed in a field, so it only estimates the intrinsic coercive field. Real films switch by nuclei and moving walls, at lower fields. The free path holds no atoms, and its barrier depends on the cell's size. It was searched with PET-MAD, on which its way between the saddles rests. The other methods have only the saddle that is highest in the main one.", "known_errors": ["The checks against measurements give mean differences, for r²SCAN+rVV10 unless another method is named. Our marks were set beforehand. A value's is in brackets, and changes between compositions or stresses have to be within 50% of their size, with 80% going the right way.", "The polarisation, against the remanent one of AlScN, AlBN, AlYN, AlGdN, GaScN and ZnMgO films: 7% off on 15 values (mark 10%); the changes are 37% off; 6 of 6 go the right way. This met our marks.", "The steepest slope of a uniform reversal's energy against its polarisation, in stress-free cells, against alloy films' coercive fields: 4.0 times as large on 9 values (mark 50%). This missed our marks. In clamped AlScN it's 6 times. Films switch by nuclei and moving walls.", "That slope's relative changes, against those of coercive fields: the changes are 39% off; 12 of 14 go the right way. This met our marks.", "Barriers have no measured values. Other dopants weren't checked, nor the effects of vacancies.", "VASP's r²SCAN+rVV10 differs by 1% on 6 barriers (of 228 meV per formula unit on average).", "In undoped crystals, on 24 barriers (of 409 meV per formula unit on average), the differences from the RPA are 3% for r²SCAN+rVV10, 4% for r²SCAN, 8% for PBEsol, 4% for LDA and 2% for HSE06.", "The free path is searched twice, the second time harder, and the lower sound one is kept. ", "Our DFT code warns that the Berry phases' mesh is coarse, but 2×2×4 k-points changed 7 polarisations by 0.2% at most.", "Another quasi-random arrangement of the dopants changed 12 uniform barriers by 4% on average, and 19 meV per formula unit at most."], "starting_state": {"r²SCAN+rVV10": {"a_A": 3.216, "c_A": 5.282, "c_over_a": 1.642, "mean_u": 0.3758, "least_and_most_buckling_of_a_column_A": [0.46, 0.74], "volume_per_cation_site_A3": 23.65, "by_element": {"Ga": {"coordination": 4.0, "bond_A": 1.947, "bader_charge_e": 1.65}, "La": {"coordination": 4.0, "bond_A": 2.314, "bader_charge_e": 1.85}, "N": {"coordination": 3.8, "bond_A": 1.952, "bader_charge_e": -1.67}}, "mean_stress_in_the_plane_GPa": -3.8}, "gap_eV": {"r²SCAN+rVV10": 1.91, "HSE06": 2.84}}, "uniform_reversal": {"by the layered hexagonal structure": {"motion": "Each buckled layer flattens, and buckles the other way.", "barrier_meV_per_formula_unit": {"r²SCAN+rVV10": 536.1, "r²SCAN": 515.1, "PBEsol": 508.0, "LDA": 536.1, "HSE06": 523.3}, "polarisation_uC_per_cm2": {"r²SCAN+rVV10": 130.7, "r²SCAN": 129.9, "PBEsol": 130.2, "LDA": 133.0}, "steepest_slope_as_a_field_there_and_back_MV_per_cm": {"r²SCAN+rVV10": [45.8, 44.3], "r²SCAN": [46.7, 48.3], "PBEsol": [43.8, 44.7], "LDA": [47.0, 45.2]}, "reversed_state's_energy_meV_per_formula_unit": {"r²SCAN+rVV10": 1.0, "r²SCAN": 1.0, "PBEsol": 1.0, "LDA": 1.1}, "r²SCAN+rVV10": {"anions'_mean_travel_against_the_cations_A": 1.312, "effective_charge_of_an_anion_over_that_travel_e": -2.94, "images": {"charge_switched_uC_per_cm2": [0.0, 1.2, 11.6, 33.0, 61.3, 93.6, 129.1, 166.3, 201.4, 231.9, 253.5, 261.1, 261.4], "energy_meV_per_formula_unit": [0.0, 7.4, 66.5, 209.3, 378.8, 497.5, 537.0, 495.5, 367.2, 190.4, 56.7, 9.0, 1.0], "largest_force_left_eV_per_A": 0.05}}, "top": {"r²SCAN+rVV10": {"a_A": 3.216, "c_A": 5.588, "c_over_a": 1.738, "mean_u": 0.4998, "least_and_most_buckling_of_a_column_A": [-0.02, 0.02], "volume_per_cation_site_A3": 25.03, "by_element": {"Ga": {"coordination": 3.2, "bond_A": 1.865, "bader_charge_e": 1.65}, "La": {"coordination": 3.6, "bond_A": 2.298, "bader_charge_e": 1.87}, "N": {"coordination": 3.0, "bond_A": 1.865, "bader_charge_e": -1.67}}, "mean_stress_in_the_plane_GPa": -10.8}, "gap_eV": {"r²SCAN+rVV10": 1.68, "HSE06": 2.49}}}}, "lowest_free_path_found": {"search": "PET-MAD relaxed 10 paths, towards 1 reversed state. The one that was kept, by its r²SCAN+rVV10 top, began as the route by the layered hexagonal structure, taken by single columns. It has 21 high summits in PET-MAD, of which r²SCAN+rVV10 refined 1.", "barrier_meV_per_formula_unit": {"r²SCAN+rVV10": 88.3, "r²SCAN": 81.6, "PBEsol": 82.7, "LDA": 89.1, "HSE06": 79.1}, "r²SCAN+rVV10": {"barrier_eV_per_cell": 4.24, "barrier_over_the_lowest_uniform_one": 0.16, "columns_at_the_top": {"under a fifth of the way": 10, "on their way": 1, "over four fifths of the way": 13}}, "top": {"r²SCAN+rVV10": {"a_A": 3.216, "c_A": 5.421, "c_over_a": 1.686, "mean_u": 0.5148, "least_and_most_buckling_of_a_column_A": [-0.78, 0.82], "volume_per_cation_site_A3": 24.27, "by_element": {"Ga": {"coordination": 3.9, "bond_A": 1.943, "bader_charge_e": 1.65}, "La": {"coordination": 4.1, "bond_A": 2.336, "bader_charge_e": 1.87}, "N": {"coordination": 3.7, "bond_A": 1.947, "bader_charge_e": -1.67}}, "mean_stress_in_the_plane_GPa": -3.6}, "gap_eV": {"r²SCAN+rVV10": 1.84, "HSE06": 2.75}}}, "changes": {"from": "GaN with La on 8.33% of the cation sites, as a (0001) film at 0% biaxial strain", "the barrier to uniform reversal by the layered hexagonal structure, in meV per formula unit": {"r²SCAN+rVV10": 28.3, "r²SCAN": 22.4, "PBEsol": 27.8, "LDA": 29.2, "HSE06": 22.3, "methods_agree_on_the_sign": "yes"}, "the barrier on the lowest free path found, in meV per formula unit": {"r²SCAN+rVV10": 0.0, "r²SCAN": -0.4, "PBEsol": -0.1, "LDA": 0.1, "HSE06": -0.5, "methods_agree_on_the_sign": "too close to tell"}, "the polarisation that reverses by the layered hexagonal structure, in μC/cm²": {"r²SCAN+rVV10": 4.2, "r²SCAN": 4.1, "PBEsol": 4.2, "LDA": 4.4, "methods_agree_on_the_sign": "yes"}}, "r²SCAN+rVV10_structure_at_the_top_by_the_layered_hexagonal_structure": {"cell_A": [[9.648, 0.0, 0.0], [0.0, 11.14, 0.0], [0.0, 0.0, 11.177]], "fractional_positions": {"Ga": "0.9990 0.9965 0.9735; 0.1641 0.2514 0.9805; 0.0003 0.1681 0.2003; 0.1631 0.4257 0.1801; 0.9873 0.0020 0.4675; 0.1516 0.2595 0.4512; 0.0023 0.1666 0.7490; 0.1697 0.4134 0.7241; 0.0040 0.5010 0.9496; 0.1623 0.7490 0.9679; 0.9997 0.6684 0.2186; 0.1647 0.9148 0.1940; 0.9850 0.5005 0.4900; 0.1531 0.7553 0.4634; 0.0023 0.6649 0.7334; 0.1637 0.9147 0.7305; 0.3335 0.9947 0.9678; 0.5023 0.2479 0.9931; 0.3272 0.1659 0.1846; 0.5038 0.4107 0.2056; 0.5161 0.2502 0.4275; 0.3295 0.1612 0.7625; 0.3382 0.4944 0.9589; 0.5004 0.7493 0.9477; 0.3267 0.6680 0.1757; 0.4935 0.9274 0.2200; 0.5047 0.7548 0.4837; 0.3292 0.6640 0.7426; 0.4971 0.9143 0.7342; 0.6687 0.9930 0.9418; 0.8352 0.2465 0.9605; 0.6738 0.1600 0.1946; 0.8389 0.4075 0.1995; 0.6734 0.0064 0.5207; 0.8345 0.2488 0.4966; 0.6701 0.1606 0.7584; 0.8383 0.4154 0.7619; 0.6674 0.4957 0.9744; 0.8320 0.7481 0.9620; 0.8391 0.9232 0.2350; 0.6864 0.5010 0.4480; 0.8336 0.7509 0.5116; 0.6703 0.6659 0.7360; 0.8420 0.9147 0.7279", "La": "0.3268 0.0163 0.4806; 0.5265 0.3979 0.6596; 0.3249 0.4991 0.4450; 0.6622 0.6687 0.2203", "N": "0.9973 0.0042 0.1886; 0.1638 0.2539 0.1826; 0.0018 0.1645 0.4898; 0.1168 0.4145 0.4157; 0.0047 0.9997 0.7525; 0.1683 0.2512 0.7485; 0.0002 0.1644 0.9593; 0.1689 0.4203 0.9901; 0.9911 0.5061 0.1896; 0.1595 0.7464 0.1815; 0.0023 0.6631 0.5100; 0.1349 0.9125 0.4285; 0.0081 0.4966 0.7496; 0.1669 0.7528 0.7497; 0.9953 0.6680 0.9419; 0.1694 0.9162 0.9967; 0.3263 0.0076 0.2313; 0.5008 0.2407 0.1784; 0.3367 0.2289 0.4768; 0.5422 0.4117 0.3921; 0.3264 0.9984 0.7174; 0.4998 0.2244 0.7398; 0.3319 0.1620 0.9700; 0.4975 0.4117 0.9703; 0.3360 0.5033 0.2122; 0.4721 0.7723 0.1793; 0.3307 0.7004 0.4598; 0.5214 0.9115 0.5199; 0.3231 0.5050 0.6952; 0.5005 0.7441 0.7517; 0.3315 0.6615 0.9606; 0.4967 0.9183 0.9336; 0.6670 0.9966 0.2240; 0.8354 0.2450 0.2287; 0.6671 0.1673 0.4810; 0.8246 0.4148 0.5140; 0.6721 0.9951 0.7388; 0.8321 0.2473 0.7284; 0.6706 0.1601 0.9720; 0.8392 0.4107 0.9471; 0.6731 0.4723 0.1564; 0.8596 0.7650 0.2690; 0.6669 0.6634 0.4736; 0.8341 0.9197 0.5120; 0.6783 0.5067 0.7640; 0.8338 0.7480 0.7038; 0.6673 0.6690 0.9813; 0.8347 0.9115 0.9509"}}, "run_times": ["one route's r²SCAN+rVV10 relaxations and elastic bands in our DFT code, with starts and steps from PET-MAD (96 atoms): 1,379 s on 8 vCPUs (AMD EPYC).", "a search for paths with PET-MAD, and its r²SCAN+rVV10 saddles in our DFT code, 2 runs (96 atoms): 1,926 to 4,924 s each on 16 vCPUs (Intel Xeon).", "r²SCAN+rVV10 single points in our DFT code, with a search for lower electronic states and Bader charges (96 atoms): 537 s on 8 vCPUs (Intel Xeon).", "the phases, bands and saddle relaxed again in r²SCAN, in our DFT code, with steps from PET-MAD (96 atoms): 1,027 s on 8 vCPUs (Intel Xeon).", "r²SCAN single points in our DFT code, with a search for lower electronic states (96 atoms): 141 s on 8 vCPUs (Intel Xeon).", "the phases, bands and saddle relaxed again in PBEsol, in our DFT code, with steps from PET-MAD (96 atoms): 618 s on 8 vCPUs (AMD EPYC).", "PBEsol single points in our DFT code, with a search for lower electronic states (96 atoms): 134 s on 8 vCPUs (Intel Xeon).", "the phases, bands and saddle relaxed again in LDA, in our DFT code, with steps from PET-MAD (96 atoms): 677 s on 8 vCPUs (AMD EPYC).", "LDA single points in our DFT code, with a search for lower electronic states (96 atoms): 302 s on 8 vCPUs (Intel Xeon).", "HSE06 single points in our DFT code, with a search for lower electronic states (96 atoms): 1,875 s on 16 vCPUs (Intel Xeon).", "r²SCAN+rVV10 single points in our DFT code, with a search for lower electronic states and Berry phases (96 atoms): 488 s on 8 vCPUs (Intel Xeon).", "r²SCAN single points in our DFT code, with a search for lower electronic states and Berry phases (96 atoms): 688 s on 8 vCPUs (Intel Xeon).", "PBEsol single points in our DFT code, with a search for lower electronic states and Berry phases (96 atoms): 285 s on 8 vCPUs (Intel Xeon).", "LDA single points in our DFT code, with a search for lower electronic states and Berry phases (96 atoms): 128 s on 8 vCPUs (AMD EPYC)."]}